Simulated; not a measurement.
{"formula": "Ag3AsS3", "space_group": "R3c", "property": "surface energy and band edges", "of": {"face": "(1 0 -1 1)", "terminations": ["S, with As at 0.62 Å beneath it as cut", "AgS, with S at 0.12 Å beneath it as cut"]}, "method": {"name": "r²SCAN on a slab", "program": "dft"}, "notes": ["The cut breaks 8.6 Ag–S (2.44 to 2.77 Å) bonds per nm², for the two new faces together.", "The slab's two sides differ, so its energy and stress are their means, and any pair of numbers is in the order of the terminations.", "The slab is bare and stoichiometric. A learned potential (PET-OMat) chose its cut.", "The remaining notes are on the crystal's structure and ground state.", "r²SCAN puts Cu's and Ag's filled d levels too high, so such a compound's gap is typically 0.6 to 1.1 eV too narrow, and can close."], "caution": "Some of these results are doubtful; see the notes after them.", "structure": {"cell": {"a": 10.733, "c": 9.138}, "sites": [["Ag", "18b", 0.0374, 0.4135, 0], ["As", "6a", 0, 0, 0.1167], ["S", "18b", 0.2155, 0.0996, 0.9971]], "relaxed_in": "r²SCAN", "starting_structure": "a measured one from the Crystallography Open Database", "slab": {"atoms": 42, "thickness_A": 19.5, "surface_cell": {"a": 6.9, "b": 6.9, "gamma": 102.0}}}, "values": {"mean_surface_energy_J_per_m2": null, "ionisation_energy_eV": null, "electron_affinity_eV": null}, "ground_state": {"method": "r²SCAN", "program": "dft", "energy_above_hull_meV_per_atom": 0, "magnetic_order": "none"}, "notes_on_the_results": {"notes": ["As cut, the slab has an electric field inside, from a polar cut or from charge that passes between its sides, and it wasn't relaxed. Another termination of this face needn't have one. Such a field tilts a slab's levels, and makes its energy depend on its thickness. So its figures are unreliable, and none is given as a value."], "on_the_method": {"known_error": "None applies, since it gives no value."}}, "run_times": {"this_property": ["The learned potential PET-OMat, first guess at the structure, which DFT may not use (14 atoms): 12 s on 4 vCPUs (AMD EPYC).", "The learned potential PET-OMat, screening and relaxations of candidate slabs, 5 runs (at most 128 atoms): from 62 s (1 face) to 5.9 min (12 faces) on 16 vCPUs, summing to 13 min.", "r²SCAN single point, 9 runs: from 23 s (84 atoms, 4 k-points, cell with vacuum) to 6.0 min (84 atoms, 32 k-points, cell with vacuum) on 16 vCPUs (AMD EPYC), summing to 17 min.", "r²SCAN single point, 7 runs: from 13 s (14 atoms, 32 k-points) to 1.8 min (28 atoms, 9 k-points, cell with vacuum) on 4 vCPUs (AMD EPYC), summing to 5.0 min.", "r²SCAN relaxation in a fixed cell, 2 runs (6 k-points, cell with vacuum): 33 s (28 atoms, 8 steps) and 96 s (56 atoms, 7 steps) on 16 vCPUs (AMD EPYC).", "r²SCAN single point with band energies, 2 runs (14 atoms, bands at 1 k-point): 9 s (3×3×3 k-mesh) and 13 s (54 k-points) on 4 vCPUs (AMD EPYC).", "HSE06 single point with band energies (14 atoms, 54 k-points, bands at 4 k-points): 67 s on 16 vCPUs (AMD EPYC).", "Together these used 9.4 vCPU-hours.", "These runs were for 6 cuts of its faces together."]}}